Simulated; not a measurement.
{"film": "amorphous In–Ga–Zn oxide (In:Ga:Zn = 3:1:2)", "defect": "one H in an oxygen vacancy", "method": "Plane-wave PAW DFT in VASP 6.6.1, with the potentials In_d, Ga_d_GW, Zn, O and H, at 450 eV, in a periodic amorphous cell of about 72 metal atoms, made self-consistent at the one k-point (¼, ¼, ¼). Each run begins with a rough one in PBEsol, which in a charged cell gives a BRMIX warning, as it starts from neutral atoms. Every run is a single point at a structure that r²SCAN relaxed in our DFT code, in a cell that a learned potential had quenched. A defect's structure is a minimum from a search about one site. It needn't be the lowest there, nor its charge the stable one. The cell has one defect for about 100 O, and a uniform background cancels any charge. Its O are matched to the perfect film's by the least movement, which also names any vacant site, and a distance from the defect is from the nearest of that site and its H. r²SCAN and LAK are meta-GGAs, and HSE06 is a screened hybrid. A shift is a core electron's binding energy, as XPS sees it, less its element's mean in the perfect cell. An initial-state shift has no hole, and is that of the depth of r²SCAN's 1s level, for the metals too. A shift with the hole comes from the cost in total energy of taking an electron from one atom's O 1s, In 3d, Ga 2p or Zn 2p shell and out of the cell, while the valence electrons relax, without spin, and the atoms and the other core electrons are held. That cost less the 1s level's depth is set against its mean over eight O, or two atoms of that metal, drawn at random from the perfect cell, and the difference is added to the initial-state shift. A defect's cell is aligned with the perfect one on the levels of the half of the atoms that lie furthest from the defect. The atoms described are any hydroxyl's O, the nearest metal to any H on metal and, where electrons are trapped, the nearby metal or pair of metals whose spheres gain most s electrons in r²SCAN. Beside an H, those must also match the metals that hold the electrons in our DFT code. If that leaves no O or no metal, the most changed one is added, which is that within 4 Å whose 1s level the defect moves most, up or down. In, Ga and Zn count as bonded to O within 2.65, 2.35 and 2.5 Å, and to H within 2.45, 2.2 and 2.25, and H to O within 1.3.", "film's_making": "The film is modelled by 7 cubic, periodic and stoichiometric cells of 168 atoms, with no surface and no hydrogen of their own. A learned potential cooled each from a melt, at 10 K/ps from 1,900 to 700 K, at no pressure. 1 more of this film's cells was dropped for beginning to crystallise. r²SCAN relaxed the cells to zero pressure, though a cube keeps a shear stress of about 1 GPa, and aged them: it put a vacancy (neutral, and +2) or a proton at each O, or a hydride beside each metal atom, relaxed, undid that and relaxed again, and kept any form that was over 0.04 eV lower with no O–O or metal–metal bond. A wider search can still find lower ones. A sputtered or ALD film isn't made so, and its structure may differ.", "known_errors": "An initial-state shift can have the wrong sign beside a defect: in our first 450 or so defects, r²SCAN's hole added 0.4 to 1.0 eV at a hydroxyl, and took 0.3 to 1.0 eV from a metal with trapped electrons, 0.2 ± 0.1 from a hydride's metal and 0.1 ± 0.2 from an O beside a vacancy. Beside a charged defect that was alone, with no free carriers, the shifts would be roughly 0.2 eV higher for each positive charge and lower for each negative one, which can be 100% of them, and that isn't added. The few drawn atoms leave the zero of the shifts with a hole unsure by about 0.04 eV, or 8% of a shift of 0.5 eV. In five defects' cells, a cutoff of 600 eV or four k-points moved r²SCAN's shifts by at most 0.01 eV, or 2% of their mean size. Between gases, such shifts were within about 5% of those of PySCF with all electrons, though each metal had only two or three gases. No larger cell was tried, and no second code has repeated a film.", "lab_check": "Against hydroxyls' measured O 1s shifts in eight crystalline hydroxides and oxyhydroxides, r²SCAN's were 14% (0.16 eV) off on average, mostly too small, which passes our bar of 25%. LAK's and HSE06's were 12% off. In amorphous InGaZnO₄, ZnGa₂O₄ and ZnAl₂O₄, seven separations of O 1s from a metal's line, less the same in that metal's own oxide, were 92% (0.23 eV) off in r²SCAN, which misses that bar, though the sources themselves scatter by 0.1 to 0.3 eV. The shifts of metal–metal bonds in GaSe and InSe had the right sign and were 33% too small, but are too few for a test. No shift at a vacancy or a hydride was checked.", "series": "XPS shifts: single H atoms in oxygen vacancies in amorphous In–Ga–Zn oxide (In:Ga:Zn = 3:1:2)", "cell": {"name": "cell 7, site 147", "atoms_with_no_defect": "In36 Ga12 Zn24 O96", "side_Å": 12.89, "film's_density_g/cm³": 6.19}, "charge": "−1", "hydrogen_is": "H on metal", "metals_about_the_vacant_site_in_the_perfect_film": "In3Ga", "atoms_within_4_Å_of_the_defect_or_described_below,_by_their_numbers_in_this_cell,_xyz_in_Å": "the vacant site: 0.61 -0.04 0.59; H 167: 0.00 0.00 0.00; Ga 39: -0.34 -1.43 -0.64; In 23: 1.59 1.55 0.00; In 26: 2.29 -0.25 1.93; In 6: -0.95 -0.21 2.18; O 163: -1.46 -1.84 0.84; O 115: 0.69 -1.49 2.66; O 136: -0.09 1.72 2.50; O 143: -2.47 0.87 -0.70; O 111: 2.24 -0.18 -1.58; O 83: -0.68 -0.98 -2.45; O 150: 0.13 2.84 -0.86; O 117: 0.84 -2.79 -0.81; Zn 67: 0.95 0.04 -3.03; Zn 65: 2.63 -2.06 -0.96; O 153: 3.41 -1.76 0.85; Zn 66: -1.84 2.66 -0.79; O 89: -2.63 1.07 2.10; O 148: 2.85 1.54 3.12; In 2: -2.88 -0.13 -2.37; O 114: 2.31 3.39 0.99; Zn 53: -3.83 0.64 0.63", "about_this_form": ["In r²SCAN this form's highest filled level lies over the conduction edge or within 0.3 eV of it, so in a larger cell the band may take its electrons.", "Its H is bonded as at charge +1, and metals nearby trap the two further electrons. Except in Ga-rich films with no In, such forms nearly always lie over their site's form at +1 in HSE06, even with the Fermi level at the conduction edge."], "atoms": [{"line": "O 1s of atom 148", "is": "the most changed O within 4 Å", "neighbours_(and_how_many_O_each_metal_has)": "Zn at 1.97 Å (4 O), In at 2.09 Å (6 O), In at 2.22 Å (4 O), In at 2.33 Å (6 O)", "from_the_defect_Å": 3.73, "in_the_perfect_film": "Zn at 2.01 Å (4 O), In at 2.09 Å (5 O), In at 2.14 Å (6 O)", "moved_from_there_Å": 0.38, "initial-state_shift_in_r²SCAN_eV": -0.34, "of_which_the_change_from_the_perfect_film_eV": -0.39, "shift_with_the_hole_eV": {"r²SCAN": -0.58, "LAK": -0.63, "HSE06": -0.62}}, {"line": "Ga 2p of atom 39", "is": "the nearest metal to an H on metal", "neighbours": "O at 1.80, 1.89 and 1.90 Å; H at 1.60 Å; nearest metal Zn at 3.05 Å", "from_the_defect_Å": 1.6, "in_the_perfect_film": "O at 1.80, 1.84, 1.88 and 1.95 Å; nearest metal Zn at 3.01 Å", "moved_from_there_Å": 0.16, "initial-state_shift_in_r²SCAN_eV": 0.14, "of_which_the_change_from_the_perfect_film_eV": 0.1, "shift_with_the_hole_eV": {"r²SCAN": -0.15, "LAK": -0.15, "HSE06": -0.2}}, {"line": "In 3d of atom 23", "is": "a metal with a share of the trapped electrons", "neighbours": "O at 2.13, 2.21, 2.28 and 2.43 Å; H at 2.22 Å; nearest metal In at 2.73 Å", "from_the_defect_Å": 1.96, "in_the_perfect_film": "O at 2.07, 2.08, 2.13, 2.18 and 2.28 Å; nearest metal In at 3.04 Å", "moved_from_there_Å": 0.3, "s_electrons_gained_in_r²SCAN": 0.12, "initial-state_shift_in_r²SCAN_eV": 0.19, "of_which_the_change_from_the_perfect_film_eV": -0.22, "shift_with_the_hole_eV": {"r²SCAN": -0.47, "LAK": -0.49, "HSE06": -0.53}}, {"line": "In 3d of atom 26", "is": "a metal with a share of the trapped electrons", "neighbours": "O at 2.15, 2.16, 2.22 and 2.22 Å; nearest metal In at 2.73 Å", "from_the_defect_Å": 2.15, "in_the_perfect_film": "O at 2.08, 2.08, 2.09, 2.19 and 2.22 Å; nearest metal In at 3.11 Å", "moved_from_there_Å": 0.38, "s_electrons_gained_in_r²SCAN": 0.12, "initial-state_shift_in_r²SCAN_eV": 0.14, "of_which_the_change_from_the_perfect_film_eV": -0.11, "shift_with_the_hole_eV": {"r²SCAN": -0.46, "LAK": -0.5, "HSE06": -0.52}}], "other_atoms_within_4_Å": {"columns": "the atom (and its neighbours), its distance from the defect in Å, its initial-state shift in r²SCAN, and the change in that from the perfect film, in eV", "rows": ["In 6 (5 O and 1 H, was 6 O) 2.23 0.18 0.33", "O 163 (In3Ga, was In2Ga) 2.49 0.25 0.28", "O 115 (In4) 2.52 -0.05 0.02", "O 136 (InGaZn) 2.69 0.02 0.30", "O 143 (InZn2) 2.71 -0.32 0.00", "O 111 (In2Zn2) 2.72 -0.01 -0.34", "O 83 (InGaZn2) 2.72 0.51 -0.07", "O 150 (In2Zn2) 2.97 -0.07 -0.02", "O 117 (InGaZn) 3.02 -0.47 0.03", "Zn 67 (4 O) 3.18 0.29 -0.13", "Zn 65 (4 O) 3.25 -0.27 -0.20", "O 153 (In2Zn2) 3.29 0.18 -0.34", "Zn 66 (4 O) 3.33 -0.20 0.02", "O 89 (In2GaZn) 3.53 0.01 0.19", "In 2 (6 O) 3.73 -0.11 -0.06", "O 114 (In3Zn) 3.85 -0.52 -0.32", "Zn 53 (4 O) 3.93 -0.26 0.05"]}, "initial-state_shifts_in_r²SCAN_of_the_cell's_95_O": {"mean_change_from_the_perfect_film_of_the_12_within_4_Å_eV": -0.06, "greatest_eV": {"here": 0.94, "at_the_same_sites_in_the_perfect_film": 0.93}, "number_over_+0.8_eV": {"here": 1, "at_the_same_sites_in_the_perfect_film": 1}}, "rough_addition_to_the_shifts_beside_the_defect_if_it_were_alone,_with_no_background_or_free_carriers,_as_a_point_charge_in_the_film's_calculated_static_permittivity_eV": -0.19, "mean_seconds_for_one_hole_on_16_vCPUs,_with_the_last_two_starting_from_r²SCAN's_orbitals": {"the start in PBEsol": 260, "r²SCAN": 526, "LAK": 678, "HSE06": 2990}, "run_times": ["r²SCAN ground state, with core levels and field gradients, in VASP, 2 runs (168 atoms): 721 to 821 s each on 16 vCPUs (AMD EPYC).", "single points with a core hole in r²SCAN, then LAK, then HSE06, in VASP, 4 runs (168 atoms): 3,769 to 5,245 s each on 16 vCPUs (AMD EPYC, Intel Xeon).", "LAK ground state, with core levels and field gradients, in VASP (168 atoms): 491 s on 16 vCPUs (Intel Xeon).", "HSE06 ground state, with core levels and field gradients, in VASP (168 atoms): 2,150 s on 16 vCPUs (AMD EPYC)."]}